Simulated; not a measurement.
{"material": "amorphous SiO₂/largely crystalline HfO₂ with an oxide layer of 75% Mo and 25% Tc", "family": "dipole layers between amorphous silica and largely crystalline hafnia", "design": {"dopant": "Tc", "codopant": "Mo", "share": 75}, "added_cations_1e14_per_cm2": {"Mo": 5.44, "Tc": 1.81}, "method": "Learned potentials made this structure. NEP89 quenched the two films, and PET-MAD relaxed them, and then, with every mass set to 25 u, melted the middle of the stack at 5000 K, held it at 3200 K for 4.5 ps, cooled it to 1400 K in 9 ps and then to 100 K, and relaxed it. r²SCAN at 500 eV (PAW, Γ point, dipole correction) then relaxed it for up to 12 steps, towards 0.12 eV/Å. Atoms tagged 0 stayed where the potentials put them, and those tagged 2 moved as one body. The undoped stacks' and crystalline oxides' values were calculated beforehand in the DFT code, with the same PAW files. A threshold shift is the vacuum step of a blank, which is the same stack with a layer of HfO₂, less this stack's. In trials with Tc alone, no chain of bonds joined the silica to the hafnia in 8 of 11 cells. The shift of such a cell is that of two separate faces with the oxide between them, and not of a bonded gate stack.", "check_against_measurements": "This method missed its check: for six elements, differences between mean shifts were 0.32 V off, where 0.25 was allowed and predicting no change gives 0.44. That supports a large change's direction, and not its size. The other quantities are unchecked. No measured shift was compared for Mo. No measured shift was compared for Tc.", "limits": "There is no silicon channel, gate metal or fixed charge, and the layer was put at the interface by hand. The potentials have no explicit long-range electrostatics. PET-MAD's energies favour large dipoles more than r²SCAN's do, so it probably exaggerates differences between layers. The slab's free faces can set its gap. The melt's height is fixed by an assumed volume for each oxide, which the added thickness mostly repeats.", "note": "This is one small glass. Its step scatters from glass to glass by 0.6 to 1.2 V, depending on the layer, so only the mean of many is a prediction. A state's shares are as the DFT code divides it among the atoms, and another division would give other shares.", "zero_of_the_shifts": "The blank only adds HfO₂ to HfO₂, which should shift nothing, yet its vacuum step lies 0.26 ± 0.05 V from that of the stack with no layer, for an unknown cause. So the zero of these shifts is unsure by about that much, and those from the blank were mostly more negative than the measured ones.", "r2SCAN": {"vacuum_step_hafnia_less_silica_eV": -0.564, "slab_gap_eV": 1.214, "highest_filled_state_shares": {"O": 0.96, "Si": 0.0, "Hf": 0.04, "Mo": 0.0, "Tc": 0.0}, "lowest_empty_state_shares": {"O": 0.47, "Si": 0.0, "Hf": 0.03, "Mo": 0.05, "Tc": 0.45}, "threshold_shift_V": -1.044, "largest_force_left_eV_per_angstrom": 0.465, "dopants": {"Mo": {"effective_coordination_number": 3.86, "oxygen_bond_angstrom": 1.787, "share_of_its_oxygens_on_Si": 0.12, "share_of_its_oxygens_on_Hf": 0.56}, "Tc": {"effective_coordination_number": 3.83, "oxygen_bond_angstrom": 1.718, "share_of_its_oxygens_on_Si": 0.25, "share_of_its_oxygens_on_Hf": 0.25}}, "Si_O_Si_bridges": 46, "oxygens_on_one_Si": 5, "O_O_bonds": 0}, "structure_from_the_learned_potentials": {"cell_angstrom": [10.5, 10.5, 31.0], "elements": "O O O Si O Si O Si O O O Si Si O Si O Si O O Si O O O Si Si O O O Si Si O Si O Si O Si O Si O Si O O Si O Si O O O O Si O O O O O O O O O O Si O Si O Si O O O O O Si O Hf Hf O Hf O O O O O O Hf O Hf Hf O Hf O Hf O O O O O Hf Hf Hf O O Hf O Hf O O O O Hf Hf O O O Hf O O O Hf O O Hf O O O Hf O O O O O O Hf O Hf O O O Hf O O Hf O O Hf O Mo O O O Tc O O O O O O O Mo O O O O O Tc O O O O O O O Mo Mo O Mo Mo O O", "tags": "111010011010001111101001000000111001010101100100101101010011110010001110222112122122121111221112111212121121212122121122212221212111212212121221111111111111111111111111111111111", "positions_angstrom": [[2.901, 5.442, 9.798], [4.76, 2.319, 13.213], [4.463, 0.499, 9.73], [3.048, 6.274, 8.414], [6.334, 8.582, 9.761], [3.704, 4.766, 5.949], [3.866, 1.414, 7.459], [4.254, 10.441, 11.195], [3.085, 0.779, 11.964], [5.513, 8.206, 5.334], [9.556, 3.506, 11.471], [8.765, 9.824, 6.267], [5.03, 0.634, 8.276], [2.208, 0.648, 5.51], [2.561, 7.972, 11.267], [5.517, 4.614, 14.214], [5.646, 7.314, 8.991], [9.486, 8.264, 12.444], [9.006, 1.767, 9.612], [8.962, 6.721, 6.458], [5.473, 6.149, 10.164], [8.94, 5.704, 7.738], [10.147, 10.12, 5.422], [4.077, 5.635, 10.889], [7.987, 1.631, 8.253], [7.657, 6.452, 5.487], [0.04, 3.918, 8.895], [5.44, 9.821, 7.384], [5.764, 9.775, 5.777], [8.961, 4.293, 8.534], [3.843, 8.912, 11.173], [6.707, 9.207, 11.229], [1.805, 10.498, 10.012], [3.611, 1.467, 5.859], [2.461, 5.691, 5.346], [8.186, 7.202, 12.733], [8.666, 0.412, 7.456], [10.207, 2.812, 10.127], [1.766, 6.825, 7.592], [1.102, 9.348, 9.137], [6.324, 6.992, 7.531], [7.927, 4.471, 9.779], [5.474, 3.749, 12.835], [6.371, 1.542, 8.326], [6.106, 6.777, 5.926], [0.923, 6.372, 13.97], [8.414, 3.063, 7.604], [5.112, 5.533, 5.523], [1.833, 7.984, 9.796], [1.471, 6.856, 5.984], [5.727, 10.348, 11.846], [10.098, 9.118, 9.766], [4.819, 0.511, 5.182], [4.447, 4.338, 11.741], [8.879, 8.308, 6.863], [1.149, 2.288, 10.535], [3.632, 4.993, 7.569], [3.628, 3.132, 5.536], [3.278, 6.653, 11.875], [8.105, 9.986, 11.122], [9.634, 9.548, 11.261], [6.859, 7.974, 12.269], [1.202, 9.896, 5.929], [1.726, 8.403, 5.449], [8.184, 4.356, 11.38], [1.096, 9.805, 7.533], [4.09, 7.516, 8.612], [7.354, 10.024, 5.45], [0.08, 0.197, 11.859], [6.952, 3.66, 12.182], [1.474, 0.942, 11.374], [10.402, 6.494, 5.716], [4.083, 9.417, 25.384], [9.34, 9.412, 25.396], [5.23, 0.664, 25.818], [5.5, 7.593, 20.4], [9.485, 4.882, 20.623], [0.304, 2.412, 23.999], [9.417, 7.482, 21.566], [5.556, 5.916, 23.999], [5.226, 4.167, 25.813], [4.124, 7.649, 21.87], [4.079, 5.914, 25.383], [8.086, 2.413, 23.813], [8.685, 9.618, 18.701], [1.421, 0.664, 24.281], [6.73, 4.386, 22.036], [3.113, 9.518, 21.771], [1.577, 6.289, 20.197], [8.097, 5.866, 21.683], [0.307, 9.414, 24.001], [8.081, 5.916, 23.812], [9.644, 9.792, 20.459], [6.139, 2.452, 19.847], [1.664, 4.202, 22.2], [1.416, 7.663, 24.277], [0.848, 8.86, 16.926], [2.468, 2.391, 21.584], [6.864, 7.645, 22.151], [2.79, 0.669, 25.757], [0.579, 7.935, 20.455], [10.483, 7.659, 25.811], [2.901, 5.792, 21.55], [5.226, 7.665, 25.814], [4.065, 5.383, 16.624], [6.967, 0.343, 22.037], [8.044, 0.665, 25.774], [5.649, 4.37, 20.257], [4.081, 2.414, 25.386], [2.066, 9.413, 19.976], [2.829, 5.911, 23.794], [1.496, 8.504, 12.356], [1.417, 4.162, 24.279], [2.835, 9.425, 23.796], [8.168, 6.863, 14.285], [5.561, 9.417, 24.004], [5.953, 0.523, 20.351], [5.992, 4.248, 18.123], [2.786, 4.166, 25.752], [9.338, 2.41, 25.396], [0.301, 5.911, 23.996], [3.045, 0.833, 14.932], [8.041, 7.665, 25.769], [6.671, 4.165, 24.295], [10.483, 4.161, 25.813], [3.912, 3.862, 21.195], [2.834, 2.412, 23.795], [1.722, 0.585, 22.208], [2.787, 7.666, 25.746], [0.822, 4.321, 18.418], [8.241, 9.21, 21.777], [4.353, 5.968, 20.028], [9.335, 5.91, 25.395], [6.911, 6.084, 20.077], [8.04, 4.164, 25.769], [8.09, 9.422, 23.813], [7.002, 2.419, 17.897], [10.487, 0.662, 25.816], [1.622, 7.946, 22.186], [6.676, 0.666, 24.298], [9.006, 5.997, 17.042], [5.56, 2.415, 24.005], [6.671, 7.666, 24.296], [2.347, 7.438, 17.315], [8.052, 7.066, 16.18], [6.397, 6.392, 16.281], [9.986, 8.096, 15.549], [0.531, 2.491, 20.507], [2.99, 2.084, 13.832], [7.127, 9.029, 20.015], [10.046, 10.488, 17.253], [2.369, 10.192, 17.402], [4.824, 0.656, 18.327], [4.535, 9.437, 20.083], [8.436, 5.856, 11.923], [10.334, 2.472, 15.63], [3.22, 0.166, 18.891], [7.469, 3.935, 16.09], [4.123, 0.923, 21.347], [1.799, 8.806, 14.991], [8.815, 3.008, 18.493], [9.629, 0.065, 14.399], [4.022, 7.112, 16.889], [4.294, 7.949, 15.476], [7.517, 0.69, 18.826], [7.692, 1.342, 16.207], [2.815, 3.507, 14.684], [5.218, 2.691, 16.28], [4.996, 7.773, 18.15], [1.445, 1.977, 12.981], [10.204, 3.667, 19.488], [5.79, 4.315, 16.082], [7.822, 8.562, 17.145], [9.418, 1.057, 15.784], [0.608, 8.009, 13.966], [10.337, 8.185, 18.486], [2.554, 1.684, 19.384]]}, "structure_after_r2SCAN": {"cell_angstrom": [10.5, 10.5, 31.0], "elements": "O O O Si O Si O Si O O O Si Si O Si O Si O O Si O O O Si Si O O O Si Si O Si O Si O Si O Si O Si O O Si O Si O O O O Si O O O O O O O O O O Si O Si O Si O O O O O Si O Hf Hf O Hf O O O O O O Hf O Hf Hf O Hf O Hf O O O O O Hf Hf Hf O O Hf O Hf O O O O Hf Hf O O O Hf O O O Hf O O Hf O O O Hf O O O O O O Hf O Hf O O O Hf O O Hf O O Hf O Mo O O O Tc O O O O O O O Mo O O O O O Tc O O O O O O O Mo Mo O Mo Mo O O", "tags": "111010011010001111101001000000111001010101100100101101010011110010001110222112122122121111221112111212121121212122121122212221212111212212121221111111111111111111111111111111111", "positions_angstrom": [[2.943, 5.442, 9.813], [4.763, 2.241, 13.085], [4.528, 0.548, 9.758], [3.048, 6.274, 8.414], [6.369, 8.544, 9.782], [3.704, 4.766, 5.949], [3.866, 1.414, 7.459], [4.279, 10.376, 11.17], [3.086, 0.682, 11.936], [5.513, 8.206, 5.334], [9.605, 3.469, 11.468], [8.765, 9.824, 6.267], [5.03, 0.634, 8.276], [2.208, 0.648, 5.51], [2.552, 7.999, 11.275], [5.843, 4.288, 14.319], [5.649, 7.303, 9.0], [9.599, 8.179, 12.181], [9.014, 1.767, 9.601], [8.962, 6.721, 6.458], [5.479, 6.14, 10.168], [8.94, 5.704, 7.738], [10.147, 10.12, 5.422], [4.096, 5.657, 10.937], [7.987, 1.631, 8.253], [7.657, 6.452, 5.487], [0.04, 3.918, 8.895], [5.44, 9.821, 7.384], [5.764, 9.775, 5.777], [8.961, 4.293, 8.534], [3.856, 8.867, 10.98], [6.745, 9.144, 11.267], [1.834, 10.475, 9.959], [3.611, 1.467, 5.859], [2.461, 5.691, 5.346], [8.37, 7.204, 12.716], [8.666, 0.412, 7.456], [10.235, 2.794, 10.11], [1.766, 6.825, 7.592], [1.082, 9.334, 9.121], [6.324, 6.992, 7.531], [7.974, 4.504, 9.806], [5.563, 3.661, 12.851], [6.371, 1.542, 8.326], [6.106, 6.777, 5.926], [0.86, 6.375, 13.628], [8.414, 3.063, 7.604], [5.112, 5.533, 5.523], [1.734, 7.96, 9.851], [1.471, 6.856, 5.984], [5.706, 10.223, 11.898], [10.055, 9.196, 9.664], [4.819, 0.511, 5.182], [4.522, 4.457, 11.912], [8.879, 8.308, 6.863], [1.179, 2.255, 10.496], [3.632, 4.993, 7.569], [3.628, 3.132, 5.536], [3.262, 6.68, 11.887], [8.096, 10.001, 11.13], [9.628, 9.534, 11.193], [6.98, 7.924, 12.306], [1.202, 9.896, 5.929], [1.726, 8.403, 5.449], [8.221, 4.3, 11.4], [1.096, 9.805, 7.533], [4.09, 7.516, 8.612], [7.354, 10.024, 5.45], [0.081, 0.191, 11.797], [6.977, 3.51, 12.084], [1.495, 0.893, 11.319], [10.402, 6.494, 5.716], [4.732, 8.976, 25.471], [9.989, 8.971, 25.483], [5.879, 0.223, 25.905], [6.157, 7.126, 20.483], [10.116, 4.453, 20.676], [0.953, 1.971, 24.087], [10.053, 7.045, 21.654], [6.204, 5.474, 24.086], [5.875, 3.725, 25.9], [4.786, 7.2, 21.95], [4.728, 5.472, 25.471], [8.735, 1.971, 23.9], [9.346, 9.109, 18.785], [2.07, 0.223, 24.369], [7.371, 3.946, 22.123], [3.789, 9.058, 21.861], [2.229, 5.871, 20.303], [8.729, 5.429, 21.771], [0.956, 8.972, 24.088], [8.73, 5.474, 23.9], [10.268, 9.371, 20.549], [6.997, 2.007, 19.935], [2.321, 3.765, 22.265], [2.065, 7.221, 24.365], [1.57, 8.334, 17.054], [3.095, 1.943, 21.669], [7.51, 7.194, 22.222], [3.439, 0.227, 25.844], [1.23, 7.507, 20.586], [11.132, 7.217, 25.898], [3.558, 5.344, 21.636], [5.874, 7.223, 25.902], [4.644, 4.921, 16.742], [7.554, -0.123, 22.08], [8.693, 0.223, 25.862], [6.3, 3.869, 20.354], [4.729, 1.972, 25.473], [2.703, 9.002, 20.106], [3.478, 5.469, 23.882], [1.685, 8.676, 12.462], [2.066, 3.721, 24.366], [3.484, 8.983, 23.884], [8.552, 7.102, 14.307], [6.21, 8.976, 24.092], [6.634, 0.046, 20.329], [6.501, 3.651, 18.129], [3.435, 3.724, 25.84], [9.987, 1.968, 25.483], [0.95, 5.47, 24.083], [3.106, 0.627, 14.787], [8.69, 7.223, 25.857], [7.32, 3.723, 24.382], [11.132, 3.72, 25.901], [4.58, 3.379, 21.284], [3.482, 1.97, 23.882], [2.41, 0.136, 22.303], [3.436, 7.225, 25.834], [1.585, 3.798, 18.656], [8.872, 8.781, 21.871], [5.012, 5.498, 20.123], [9.984, 5.469, 25.482], [7.562, 5.596, 20.139], [8.689, 3.722, 25.856], [8.739, 8.98, 23.901], [7.776, 2.002, 17.951], [11.136, 0.22, 25.904], [2.288, 7.514, 22.281], [7.324, 0.224, 24.386], [9.648, 5.403, 16.699], [6.209, 1.973, 24.093], [7.319, 7.224, 24.383], [3.105, 6.997, 17.493], [8.611, 6.62, 16.171], [7.002, 5.854, 16.274], [10.571, 7.721, 15.821], [1.072, 2.006, 20.731], [3.046, 1.976, 13.806], [7.788, 8.58, 20.09], [10.688, 10.02, 17.302], [2.976, 9.768, 17.56], [5.399, 0.362, 18.463], [5.2, 8.948, 20.093], [8.417, 5.737, 12.09], [10.933, 1.888, 15.606], [3.82, -0.191, 19.05], [7.922, 3.283, 16.099], [4.721, 0.449, 21.251], [2.362, 8.266, 15.068], [9.556, 2.532, 18.518], [10.374, -0.63, 14.387], [4.745, 6.65, 16.966], [4.984, 7.5, 15.555], [8.122, 0.162, 18.732], [8.395, 0.787, 16.186], [2.958, 3.317, 14.79], [5.514, 2.192, 16.118], [5.772, 7.25, 18.203], [1.507, 1.979, 12.954], [10.874, 3.186, 19.64], [6.235, 3.734, 16.122], [8.427, 7.912, 17.397], [10.081, 0.45, 15.792], [0.917, 7.994, 14.08], [11.014, 7.733, 18.605], [3.081, 1.316, 19.48]]}, "run_times": ["melt and quench of 2 cells with the learned potential PET-MAD, 64 runs (177 atoms): 2,484 to 8,202 s each on 4 vCPUs (AMD EPYC, Intel Xeon).", "r²SCAN relaxation, 128 runs (177 atoms): 149 to 1,150 s each on 16 vCPUs (AMD EPYC, Intel Xeon).", "HSE06 single point, 4 runs (177 atoms): 838 to 1,922 s each on 16 vCPUs (AMD EPYC, Intel Xeon)."]}